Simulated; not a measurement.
{"subject": "Diffusion of one Sb adatom on bare monoclinic HfO₂(-111)", "series": ["Adatoms on bare monoclinic HfO₂(-111), in which the adatom changes", "Sb adatoms on bare faces of compounds and semiconductors, in which the substrate changes"], "substrate": "The cell has Hf₃₆O₇₂ and one adatom, in 11.87 × 12.09 Å at 114°, and is 24.3 Å high. The slab was cut from the bulk crystal, with 3 trilayers, of which the lowest is held. Its back is bare. Its lattice constants are r²SCAN+rVV10's. The clean slab was relaxed in each semilocal method, also from one random shake, which found nothing lower by over 0.02 eV.", "method": {"r²SCAN+rVV10": "Plane-wave PAW in the DFT code, with a cutoff of 570 eV (the middle of a smooth one), 2 × 2 k-points centred on Γ, Gaussian smearing of 0.01 eV extrapolated to zero, and a dipole correction. Spin is collinear, with a free moment. Each site and saddle is converged to 0.03 eV/Å on DFT's own forces, and each saddle's DFT curvature along its path is negative or nearly zero, unless a doubt says otherwise. Forces had an SCF tolerance of 1e-6 eV an atom, which is looser than the default. Each energy had the default, and the program's search for lower electronic states.", "rev-vdW-DF2": "Converged in the same way in the same cell, with a cutoff of 510 eV. Its points began at r²SCAN+rVV10's, and it had no search of its own for other sites or paths.", "PBEsol": "Converged in the same way in the same cell, with a cutoff of 510 eV. r²SCAN+rVV10's points didn't give its barriers, so it had a search of its own, from those paths.", "HSE06+D3(BJ)": "Single points on r²SCAN+rVV10's structures, at 510 eV, with the search for lower electronic states. D3 has its published weights, under which its coefficients can jump along a path, so the barriers are HSE06's without it. Only each route's highest saddle was repeated.", "search": "The learned potential PET-MAD-S v1.6.0, corrected to this case's 201 r²SCAN+rVV10 points, proposed the structures. From 31 unlike places it found 11 sites and traced 30 paths between sites. Exchange with the surface's atoms isn't covered. Every energy here is DFT's, but which sites a saddle joins, and the stability of each point in other directions, rest on that corrected potential. One more round let routes stop at minima beneath the surface that lie above the lowest site, and gave no clearly lower route on the corrected potential.", "left_out": "The energies have no zero-point or thermal part, and no spin–orbit coupling. The cell is neutral, and the surface has no defects but those named."}, "known_errors": ["Against 87 measured barriers on flat faces, mostly of metals, r²SCAN+rVV10's median error is 26% (0.08 eV), more often too high than too low, which misses our mark of 20%. Between cases that share an adatom or a substrate and differ by over 0.1 eV, it has the right order in 169 of 186 pairs, with a mean error of 47% of the mean difference. The measurements have errors too, and those of different laboratories sometimes differ severalfold. Only 9 of them aren't on metals (Ge(001), Si(001), TiO2(110), graphene), and there the median error is 31% (0.09 eV), or 26% in PBEsol.", "Against 26 measured adsorption energies of metal atoms, nearly all on metals, r²SCAN+rVV10's median error is 26% (0.53 eV; always guessing the measured median gives 15%), and it binds too strongly in 21. That misses our mark of 10%.", "A harder search from other starts, begun on another potential, was made for 19 random cases of this sort (4 slower ones, on the less symmetric faces above all, had not ended, and may do worse). It changed 1 of 18 barriers by over 0.03 eV (+0.12 eV), and 3 more had a value in only one of the searches. Rearranged structures are only met by chance, and it met one over 0.1 eV below the usual search's lowest in 4 of those cases. In one its lowest site was 0.1 eV (3%) lower.", "Thicker or wider slabs of this sort weren't tried with an adatom."], "meanings": "An adsorption energy is from the clean slab and the free atom, and is negative where the atom binds. A barrier for hopping is the highest saddle on the lowest route that was found from the adatom's lowest site to a copy of it, less that site's energy. A structure counts as rearranged, and not as a site, if an atom of the slab has left its place, or if the adatom lies over 2 Å below where it would touch the slab from above (by covalent radii).", "doubts": ["Some of these results are doubtful; see the notes after them."], "energies_eV": {"barrier for hopping, in the easiest direction": {"r²SCAN+rVV10": 0.741, "rev-vdW-DF2": 0.621, "PBEsol": 0.665, "HSE06": 0.782}, "barrier for hopping, in any other direction": {"r²SCAN+rVV10": 0.87, "rev-vdW-DF2": 0.7, "PBEsol": 0.734, "HSE06": 1.04}, "adsorption energy": {"r²SCAN+rVV10": -1.223, "rev-vdW-DF2": -1.243, "PBEsol": -1.343, "HSE06+D3(BJ)": -1.384}}, "agreement_between_methods": ["The barrier for hopping spans 0.161 eV among these 4 methods, or 23% of their mean size.", "The adsorption energy spans 0.161 eV among these 4 methods, or 12% of their mean size.", "They agree on the sign of each energy that more than one of them gives."], "rates_per_second": {"about": "At 25, 100, 250 and 400 °C, for crossing one copy of that saddle from the site that its barrier counts from, by transition-state theory with no tunnelling or recrossing. Every method takes r²SCAN+rVV10's prefactors, which treat the adatom alone, on a held slab, as a quantum harmonic oscillator. The prefactors haven't been checked against measurements, and an error of 0.1 eV in a barrier changes a rate 49-fold at 25 °C and 5.6-fold at 400 °C.", "hopping, in the easiest direction": {"prefactor": "1.8e12, 1.8e12, 1.8e12, 1.8e12 (from vibrations of 1.3, 2.8 and 4.9 THz at the site, and 2.5 and 3.9 THz across the saddle)", "r²SCAN+rVV10": "5.5e-1, 1.8e2, 1.3e5, 5.1e6", "rev-vdW-DF2": "5.8e1, 7.5e3, 1.9e6, 4.1e7", "PBEsol": "1.1e1, 1.9e3, 7.1e5, 1.9e7", "HSE06": "1.1e-1, 5.0e1, 5.3e4, 2.5e6", "fastest_over_slowest": "5.3e2, 1.5e2, 36, 16"}, "hopping, in any other direction": {"prefactor": "1.6e12, 1.6e12, 1.6e12, 1.6e12 (from vibrations of 1.3, 2.8 and 4.9 THz at the site, and 2.9 and 3.8 THz across the saddle)", "r²SCAN+rVV10": "3.2e-3, 2.9e0, 6.7e3, 4.9e5", "rev-vdW-DF2": "2.4e0, 5.7e2, 2.9e5, 9.3e6", "PBEsol": "6.4e-1, 2.0e2, 1.4e5, 5.2e6", "HSE06": "4.3e-6, 1.5e-2, 1.5e2, 2.6e4", "fastest_over_slowest": "5.6e5, 3.9e4, 1.9e3, 3.5e2"}}, "routes_in_r²SCAN+rVV10": {"barrier for hopping, in the easiest direction": "On the corrected potential the route has 4 moves, of 2.2, 0.3, 2.9 and 2.2 Å, and advances by (6.3, 3.7) Å.", "barrier for hopping, in any other direction": "On the corrected potential the route has 5 moves, of 1.1, 0.7, 2.2, 2.6 and 2.2 Å, and advances by (0.7, 7.4) Å."}, "sites_and_saddles_in_r²SCAN+rVV10": {"lowest site": {"nearest_neighbours_A": "1 O at 2.10, 1 Hf at 3.11, 1 O at 3.14, 1 O at 3.46, 1 O at 3.51, 1 Hf at 3.55, 1 O at 3.56, 1 Hf at 3.70", "height_over_the_clean_slab's_outermost_atom_A": 1.32, "most_displaced_atom_of_the_slab": "O, by 0.40 Å", "adatom's_Bader_charge_e": 0.13, "adatom's_Hirshfeld_moment_muB": 0.8, "cell's_moment_muB": 1.0, "highest_filled_and_lowest_empty_level_at_the_sampled_k_points_from_the_vacuum_eV": {"r²SCAN+rVV10": [-4.77, -3.57], "HSE06+D3(BJ)": [-5.05, -3.3]}, "atoms_around_the_adatom_A": "Sb 0.00 0.00 0.00; O -0.95 -1.36 -1.29; Hf 0.63 1.52 -2.63; O -1.39 0.97 -2.64; O 1.06 -0.44 -3.27; O 2.66 1.15 -1.99; Hf -2.63 -0.62 -2.30; O 1.89 -2.44 -1.78; Hf 0.10 -2.38 -2.84; Hf 3.11 -0.88 -2.48; O -0.50 3.31 -2.36"}, "saddle of the hop in the easiest direction": {"energy_over_the_lowest_site_eV": 0.741, "nearest_neighbours_A": "1 O at 2.44, 1 O at 2.65, 1 Hf at 2.88, 1 O at 3.10, 1 Hf at 3.27", "height_over_the_clean_slab's_outermost_atom_A": 1.09, "most_displaced_atom_of_the_slab": "O, by 0.35 Å", "adatom's_Bader_charge_e": 0.12, "adatom's_Hirshfeld_moment_muB": 0.67, "cell's_moment_muB": 1.0, "highest_filled_and_lowest_empty_level_at_the_sampled_k_points_from_the_vacuum_eV": {"r²SCAN+rVV10": [-5.03, -3.63], "HSE06+D3(BJ)": [-5.29, -3.37]}, "adatom's_rough_share_of_the_motion_along_the_path": 0.86, "atoms_around_the_adatom_A": "Sb 0.00 0.00 0.00; O 1.59 1.00 -1.57; O -1.89 -1.53 -1.06; Hf -0.39 1.40 -2.48; O 0.11 -0.61 -3.04; Hf 2.13 -1.12 -2.21; O 0.93 -2.71 -1.60; O -2.37 0.82 -2.36; Hf -0.91 -2.54 -2.56; O -1.50 3.16 -2.19; Hf -3.54 -0.82 -2.01"}, "saddle of the hop in another direction": {"energy_over_the_lowest_site_eV": 0.87, "nearest_neighbours_A": "1 O at 2.44, 1 O at 2.74, 1 O at 2.79, 1 Hf at 2.94, 1 Hf at 3.05, 1 Hf at 3.39", "height_over_the_clean_slab's_outermost_atom_A": 0.96, "most_displaced_atom_of_the_slab": "O, by 0.67 Å", "adatom's_Bader_charge_e": 0.11, "adatom's_Hirshfeld_moment_muB": 0.63, "cell's_moment_muB": 1.0, "highest_filled_and_lowest_empty_level_at_the_sampled_k_points_from_the_vacuum_eV": {"r²SCAN+rVV10": [-4.85, -3.63], "HSE06+D3(BJ)": [-5.14, -3.37]}, "adatom's_rough_share_of_the_motion_along_the_path": 0.68, "atoms_around_the_adatom_A": "Sb 0.00 0.00 0.00; O -0.60 -1.79 -1.55; O 0.09 2.57 -0.96; O -0.07 0.40 -2.76; Hf -2.01 -0.15 -2.14; Hf 1.23 -1.42 -2.39; Hf 1.27 1.95 -2.47; O -2.60 1.87 -1.55; O -3.12 -1.80 -1.49; O 3.11 1.91 -1.43; O 2.44 0.12 -3.11; O 3.14 -1.89 -1.57"}, "other site 1": {"energy_over_the_lowest_site_eV": 0.036, "nearest_neighbours_A": "1 O at 2.11, 1 O at 2.70, 1 Hf at 3.14, 1 Hf at 3.16, 1 O at 3.35, 1 O at 3.39, 1 Hf at 3.40", "height_over_the_clean_slab's_outermost_atom_A": 1.04, "most_displaced_atom_of_the_slab": "O, by 0.52 Å", "adatom's_Bader_charge_e": 0.13, "adatom's_Hirshfeld_moment_muB": 0.65, "cell's_moment_muB": 1.0, "highest_filled_and_lowest_empty_level_at_the_sampled_k_points_from_the_vacuum_eV": {"r²SCAN+rVV10": [-4.95, -3.66]}, "atoms_around_the_adatom_A": "Sb 0.00 0.00 0.00; O 0.01 1.85 -1.02; O -0.14 -0.29 -2.69; Hf -2.08 -0.90 -2.17; Hf 1.25 1.26 -2.61; O -2.67 1.22 -1.61; O -0.81 -2.63 -1.97; Hf 1.09 -2.10 -2.45; O 3.05 1.25 -1.53; Hf -1.49 3.01 -2.00; O 2.34 -0.56 -3.19"}}, "in_the_other_searches": {"PBEsol": {"lowest site": {"nearest_neighbours_A": "1 O at 2.11, 1 O at 2.64, 1 Hf at 3.10, 1 Hf at 3.13, 2 O at 3.33, 1 Hf at 3.35", "size_of_the_adatom's_moment_muB": 0.63}, "saddle of the easiest hop": {"nearest_neighbours_A": "1 O at 2.40, 1 O at 2.62, 1 Hf at 2.86, 1 O at 3.03, 1 Hf at 3.18", "size_of_the_adatom's_moment_muB": 0.64}}}, "clean_surface": {"band_edges_on_a_Γ_centred_2x2_mesh_from_the_vacuum_eV": {"r²SCAN+rVV10": [-6.84, -2.36], "HSE06+D3(BJ)": [-7.53, -1.91]}, "the_same_at_the_k_points_of_the_adatom's_runs,_which_can_miss_the_edges": {"r²SCAN+rVV10": [-6.84, -2.36], "HSE06+D3(BJ)": [-7.53, -1.91]}}, "free_atom": {"moment_muB": {"r²SCAN+rVV10": 3.0, "rev-vdW-DF2": 3.0, "PBEsol": 3.0, "HSE06+D3(BJ)": 3.0}}, "notes_on_the_results": {"doubts": ["The search in PBEsol ended with a site or path that DFT hadn't converged and that might change a barrier."]}, "run_times": ["r²SCAN+rVV10 relaxation of a clean slab (108 atoms): 314 s on 16 vCPUs (AMD EPYC).", "search for sites and paths on the learned potential PET-MAD-S v1.6.0 (109 atoms): 2,554 s on 16 vCPUs (AMD EPYC).", "r²SCAN+rVV10 single points that steer the search in the DFT code, 30 runs (109 atoms): 326 to 1,469 s each on 16 vCPUs (AMD EPYC, AMD EPYC 9755, Intel Xeon, Intel Xeon 6975P-C).", "search for sites and paths on the learned potential PET-MAD-S v1.6.0, corrected to the DFT points so far, 18 runs (109 atoms): 3,348 to 8,416 s each on 16 vCPUs (AMD EPYC, Intel Xeon).", "r²SCAN+rVV10 points that settle a minimum, and its search for lower states, in the DFT code (109 atoms): 1,386 s on 16 vCPUs (Intel Xeon).", "r²SCAN+rVV10 points that settle a saddle, and its search for lower states, in the DFT code, 17 runs (109 atoms): 63 to 229 s each on one H100.", "r²SCAN+rVV10 points that settle a saddle, and its search for lower states, in the DFT code (109 atoms): 771 s on 16 vCPUs (AMD EPYC).", "r²SCAN+rVV10 single points that steer the search in the DFT code, 6 runs (109 atoms): 17 to 32 s each on one H100.", "r²SCAN+rVV10 points that settle a minimum, and its search for lower states, in the DFT code, 2 runs (109 atoms): 81 to 100 s each on one H100.", "r²SCAN+rVV10 single point of a clean slab, with the search for lower states, in the DFT code (108 atoms): 227 s on 16 vCPUs (AMD EPYC).", "r²SCAN+rVV10 states of a free atom in the DFT code (1 atoms): 58 s on 8 vCPUs (AMD EPYC).", "r²SCAN+rVV10 single point of a clean slab, for its band edges, in the DFT code (108 atoms): 9 s on one H200.", "r²SCAN+rVV10 single points for the adatom's vibrations in the DFT code, 3 runs (109 atoms): 37 to 46 s each on one H100.", "rev-vdW-DF2 relaxation of a clean slab, 2 runs (108 atoms): 100 to 185 s each on 16 vCPUs (AMD EPYC, Intel Xeon 6975P-C).", "rev-vdW-DF2 single point of a clean slab, with the search for lower states, in the DFT code (108 atoms): 292 s on 16 vCPUs (Intel Xeon).", "rev-vdW-DF2 states of a free atom in the DFT code (1 atoms): 109 s on 8 vCPUs (Intel Xeon).", "rev-vdW-DF2 points that settle a minimum, and its search for lower states, in the DFT code, 2 runs (109 atoms): 43 to 57 s each on one H100.", "rev-vdW-DF2 points that settle a saddle, and its search for lower states, in the DFT code, 2 runs (109 atoms): 72 to 95 s each on one H100.", "PBEsol relaxation of a clean slab, 2 runs (108 atoms): 100 to 491 s each on 16 vCPUs (Intel Xeon, Intel Xeon 6975P-C).", "PBEsol single point of a clean slab, with the search for lower states, in the DFT code (108 atoms): 836 s on 16 vCPUs (Intel Xeon).", "PBEsol states of a free atom in the DFT code (1 atoms): 46 s on 8 vCPUs (Intel Xeon).", "PBEsol points that settle a minimum, and its search for lower states, in the DFT code, 5 runs (109 atoms): 60 to 96 s each on one H100.", "PBEsol points that settle a saddle, and its search for lower states, in the DFT code, 10 runs (109 atoms): 54 to 145 s each on one H100.", "PBEsol single points that steer the search in the DFT code, 22 runs (109 atoms): 14 to 23 s each on one H100.", "HSE06+D3(BJ) single point of a clean slab, with the search for lower states, in the DFT code (108 atoms): 1,748 s on 32 vCPUs (AMD EPYC).", "HSE06+D3(BJ) states of a free atom in the DFT code (1 atoms): 38 s on 8 vCPUs (Intel Xeon).", "HSE06+D3(BJ) single point of a clean slab, for its band edges, in the DFT code (108 atoms): 179 s on 32 vCPUs (AMD EPYC).", "HSE06+D3(BJ) single points, with the search for lower states, in the DFT code (109 atoms): 200 s on one H100."]}